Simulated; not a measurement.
{"conductor": "Re (hcp)", "space_group": "P6_3/mmc (194)", "shape": "a free-standing wire along [2-1-10]", "atoms_in_the_bare_cut's_repeat": "Re8", "nominal_diameter_nm_at_r²SCAN's_lattice": 0.74, "series": ["The wires of Re (hcp) along [2-1-10]", "Conductors' bare wires of about 0.8 nm in diameter"], "about": "The ballistic conductance counts the channels that are open along the current, with the atoms at rest. It's the most that this perfect periodic structure could pass, with ideal contacts, and isn't a resistivity: a real line conducts far less once it's longer than a mean free path, and roughness can scatter its surface's states most.", "method": "Plane-wave PAW DFT in VASP, in r²SCAN, PBEsol, RPBE and PBEsol+SOC, at 450 eV, with the datasets Re, about 11 Å of vacuum and no dipole correction. The structure is r²SCAN's, and in PBEsol and RPBE it's scaled evenly to that method's own bulk volume, without being relaxed again. PBEsol+SOC adds spin–orbit coupling to PBEsol's converged potential, without further self-consistency. The self-consistent run, which gives the work function, has a Gaussian smearing of 0.06 eV, and k-points that span 60 Å or more. In its fixed potential we took the bands and their slopes at 86 k-points in r²SCAN, on a mesh that is 4 times as fine near the Fermi level. Our own script then continued each level linearly across its cell of that mesh, found the chemical potential at 300 K, and averaged the number of open channels over the electrons' energies. The bulk's values are calculated likewise, along the same direction. The nominal diameter and cross-section are those of a cylinder that holds the conductor's atoms at the bulk's mean volume for an atom. The excess energy is at 0 K, over as much of the bulk crystal as its atoms make. 1 fΩ m² is 10⁻¹⁵ Ω m², and one quantum is 77.5 µS.", "structure_found_by": "Of the round cuts of about this diameter through the crystal, we took the one that breaks the fewest bonds for its girth, by a count of bonds and not by DFT. It keeps r²SCAN's bulk lattice along its axis, in the shortest repeat. PBEsol relaxed all its atoms, both as cut and from a shaken start with no symmetry. The shaken one ended 0.270 eV lower, and r²SCAN then relaxed that. Longer repeats and other packings weren't searched, so it needn't be the lowest form, and a real wire might reconstruct or break up. r²SCAN's relaxation has 0.1 eV of smearing, and k-points that span 80 Å or more. With those it also tried a start with parallel moments and one with mixed signs. No moment of 0.1 μB stayed that lowers the cell by 3 meV, so the final runs start with no spin. r²SCAN was also searched again with its final run's settings, from parallel and mixed moments, and the lowest settled state is taken if it's over 3 meV lower, in that method alone and with no further relaxation.", "tests": "Our sums gave free electrons' exact conductance within 1% in one, two and three dimensions, but they can miscount at a node or a small gap, usually upwards, unless the mesh there is very fine. Several metals' bulk conductances are within about 1% of those that a second code, our DFT code, gave by another method, and CoSi's and CuAl2's within 3%. A finer mesh moved most tested bulks' by at most about 1%. In six wires, of Cu, Ru, Mo, NiAl, CoSi and NbAs, a cutoff of 600 eV, 5 Å more vacuum or denser k-points in the self-consistent run moved r²SCAN's conductance by at most 1.3%, its excess energy by 0.2% and its work function by 0.09 eV (2%). Two other settings matter more. ", "lab_check": "The conductance hasn't been checked against measurements. The work functions missed our check, on 24 clean faces of ten elements, in films of 1.5 nm or more, against Derry, Kern and Worth's recommended values (as arXiv:1902.07811 quotes them). On average r²SCAN's were 0.28 eV (5.9%) off, PBEsol's 0.20 eV (4.2%) and RPBE's 0.41 eV (8.7%), mostly too low, where our mark was 5%. Their changes between faces were 38 to 43% off, against a mark of 35%, though about 89% had the right sign.", "doubts": ["Some of these results are doubtful; see the notes after them."], "results": {"r²SCAN": {"ballistic_conductance_along": {"[2-1-10]": {"in_quanta_of_2e2_over_h": 6.86, "per_area_of_the_cross_section_per_fOhm_m2": 1.25, "the_bulk's_per_fOhm_m2": 1.11, "over_the_bulk's": 1.12, "quanta_with_the_chemical_potential_shifted_by_eV": {"-0.2": 7.14, "-0.1": 6.4, "+0.1": 7.03, "+0.2": 7.17}, "conductivity_over_the_bulk's_if_all_states_had_one_lifetime": 1.14}}, "density_of_states_at_the_chemical_potential_per_eV_and_atom_of_the_conductor": 0.923, "the_bulk's_density_of_states": 0.708, "work_function_eV": 4.61, "excess_energy_eV_per_atom": 1.779, "excess_energy_per_nominal_surface_J_m2": 3.57}, "PBEsol": {"lengths_scaled_by": 0.9967, "ballistic_conductance_along": {"[2-1-10]": {"in_quanta_of_2e2_over_h": 7.78, "per_area_of_the_cross_section_per_fOhm_m2": 1.42, "the_bulk's_per_fOhm_m2": 1.16, "over_the_bulk's": 1.23, "quanta_with_the_chemical_potential_shifted_by_eV": {"-0.2": 7.33, "-0.1": 6.62, "+0.1": 7.14, "+0.2": 7.57}, "conductivity_over_the_bulk's_if_all_states_had_one_lifetime": 1.12}}, "density_of_states_at_the_chemical_potential_per_eV_and_atom_of_the_conductor": 1.35, "the_bulk's_density_of_states": 0.742, "work_function_eV": 4.72, "excess_energy_eV_per_atom": 1.866, "excess_energy_per_nominal_surface_J_m2": 3.77}, "RPBE": {"lengths_scaled_by": 1.0086, "ballistic_conductance_along": {"[2-1-10]": {"in_quanta_of_2e2_over_h": 7.26, "per_area_of_the_cross_section_per_fOhm_m2": 1.3, "the_bulk's_per_fOhm_m2": 1.1, "over_the_bulk's": 1.18, "quanta_with_the_chemical_potential_shifted_by_eV": {"-0.2": 7.64, "-0.1": 6.58, "+0.1": 7.09, "+0.2": 7.45}, "conductivity_over_the_bulk's_if_all_states_had_one_lifetime": 1.12}}, "density_of_states_at_the_chemical_potential_per_eV_and_atom_of_the_conductor": 1.23, "the_bulk's_density_of_states": 0.775, "work_function_eV": 4.48, "excess_energy_eV_per_atom": 1.582, "excess_energy_per_nominal_surface_J_m2": 3.12}, "PBEsol+SOC": {"lengths_scaled_by": 0.9967, "ballistic_conductance_along": {"[2-1-10]": {"in_quanta_of_2e2_over_h": 6.44, "per_area_of_the_cross_section_per_fOhm_m2": 1.18, "the_bulk's_per_fOhm_m2": 0.973, "over_the_bulk's": 1.21, "quanta_with_the_chemical_potential_shifted_by_eV": {"-0.2": 7.1, "-0.1": 7.01, "+0.1": 6.53, "+0.2": 7.11}, "conductivity_over_the_bulk's_if_all_states_had_one_lifetime": 1.31}}, "density_of_states_at_the_chemical_potential_per_eV_and_atom_of_the_conductor": 0.96, "the_bulk's_density_of_states": 0.667}}, "agreement_on_the_conductance_per_area": {"[2-1-10]": {"range_across_methods_as_percent_of_their_mean": 19, "it_is": "above the bulk's in every method"}}, "inside_the_wire": {"about": "In r²SCAN. The shares of the conductance along [2-1-10] weigh each state by its projections on the atoms' spheres, which favour d orbitals.", "a_bond_joins_atoms_of_the_ideal_cut_within_A": 3.29, "percent_of_the_bulk's_bonds_lost": 33, "mean_change_in_a_bond's_length_percent": -1.1, "widest_distance_across_between_nuclei_A": 5.9, "percent_of_atoms_that_lost_a_bond": 88, "percent_of_the_conductance_on_those": 93}, "structure_in_r²SCAN": {"repeat_A": [[2.7583, 0.0, 0.0]], "currents'_directions": {"[2-1-10]": [1.0, 0.0, 0.0]}, "atoms_A": [["Re", 1.562, 4.256, 7.876], ["Re", 0.183, 5.147, 5.881], ["Re", 1.563, 2.751, 5.883], ["Re", 0.183, 2.068, 8.007], ["Re", 0.183, 6.458, 8.182], ["Re", -1.197, 5.298, 10.282], ["Re", 1.566, 2.986, 10.148], ["Re", 1.565, 7.328, 6.196]]}, "notes_on_the_results": {"doubts": ["An atom moved by 1.2 Å from the ideal cut, so this has partly rebuilt itself, and may no longer have the named faces or the crystal's packing."]}, "run_times": ["r²SCAN relaxation of a bulk crystal, in VASP, 2 runs (2 atoms): 23 to 32 s each on 16 vCPUs (AMD EPYC).", "r²SCAN bands of a bulk crystal, in VASP (2 atoms): 216 s on 16 vCPUs (AMD EPYC).", "PBEsol relaxation of a bulk crystal, in VASP, 2 runs (2 atoms): 10 to 29 s each on 16 vCPUs (AMD EPYC).", "PBEsol bands of a bulk crystal, in VASP (2 atoms): 91 s on 16 vCPUs (Intel Xeon).", "RPBE relaxation of a bulk crystal, in VASP, 2 runs (2 atoms): 10 to 31 s each on 16 vCPUs (AMD EPYC, Intel Xeon).", "RPBE bands of a bulk crystal, in VASP (2 atoms): 67 s on 16 vCPUs (AMD EPYC).", "PBEsol bands with spin–orbit coupling of a bulk crystal, in VASP (2 atoms): 320 s on 16 vCPUs (Intel Xeon).", "PBEsol relaxation of a wire, in VASP, which ended unfinished (8 atoms): 606 s on 16 vCPUs (AMD EPYC).", "PBEsol relaxation of a wire, in VASP, 2 runs (8 atoms): 149 to 170 s each on 16 vCPUs (Intel Xeon).", "r²SCAN relaxation of a wire, in VASP (8 atoms): 302 s on 16 vCPUs (AMD EPYC).", "r²SCAN single point of a wire, in VASP, 4 runs (8 atoms): 479 to 2,657 s each on 16 vCPUs (AMD EPYC, Intel Xeon).", "r²SCAN bands of a wire, in VASP (8 atoms): 759 s on 16 vCPUs (AMD EPYC).", "r²SCAN single point of a bulk crystal, in VASP (2 atoms): 64 s on 16 vCPUs (AMD EPYC).", "PBEsol bands of a wire, in VASP (8 atoms): 445 s on 16 vCPUs (AMD EPYC).", "PBEsol single point of a bulk crystal, in VASP (2 atoms): 40 s on 16 vCPUs (Intel Xeon).", "RPBE bands of a wire, in VASP (8 atoms): 432 s on 16 vCPUs (Intel Xeon).", "RPBE single point of a bulk crystal, in VASP (2 atoms): 59 s on 16 vCPUs (AMD EPYC).", "PBEsol bands with spin–orbit coupling of a wire, in VASP (8 atoms): 1,820 s on 16 vCPUs (AMD EPYC)."]}